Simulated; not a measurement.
{"property": "migration barrier, by several methods", "host": "BN", "host_structure": "hexagonal", "defect": "interstitial O", "charge": -2, "unpaired_electrons": 0, "definition": "The highest point of the lowest path that was found on which the guest can travel without end in at least one direction, counted from the defect's lowest form (a form is a relaxed local minimum), at a fixed charge and spin. As for diffusion in equilibrium, the path needn't pass through that form, though a guest that starts there has to get out of it first. The guest may take a host atom's site while that atom stays beside it (within 3.3 Å for the lowest form, unless the path has a lower one, and about 4.7 Å on the way, or 0.3 Å more in the larger cell). It leaves out the energy to form the defect, and any trapping at others. That path is r²SCAN's, for travel within the (0 0 1) plane. A rough first look in r²SCAN tried the charges +2, 0 and −2, and set aside +2, for which it had no lowest form that held its carriers. This one was taken as the lowest of the rest over part of the gap. It needn't be the stable one at a given Fermi level.", "in_every_method": "The structures are r²SCAN's, in fixed supercells on the host's measured lattice (Wyckoff, Crystal Structures, volume 1, 1963), and the other methods' values are at those. A method shares the doubts of those that it builds on. There is no zero-point, thermal or spin–orbit term, and the two functionals have no added dispersion term. The values are for supercells with no spin polarisation, and a state with opposite moments on two parts of the defect can be lower. A charged cell has a uniform background, and no correction, which would nearly cancel in a barrier.", "check_against_measurements": "Only the two functionals were set against measurements of anything like this defect. The search can miss a lower form or path, which no later method would mend, and a measured barrier can include trapping or be along a harder direction.", "methods": [{"method": "r²SCAN", "program": "dft", "how": "Plane-wave PAW DFT, on the host's measured lattice (Wyckoff, Crystal Structures, volume 1, 1963), with the supercell fixed and all atoms free, but for one far atom in each layer, whose two coordinates along the layer were fixed to keep the layers in register. Forms were relaxed from many starts and joined by climbing-image elastic bands, in r²SCAN at 420 eV, in 128 sites with one mean-value k-point. The search then went on from its low forms and hops in 432 sites with the Γ point. In all it took 114 relaxations and 71 bands in r²SCAN. r²SCAN's barrier is from single points on the deciding structures, at 520 eV with one mean-value k-point. Those runs were made earlier, and aren't among the times below.", "known_error": "It missed 10 loosely measured barriers of interstitials, most in nitrides, by 0.43 eV on average (at worst 1.15 too low).", "barrier_eV": 0.25}, {"method": "HSE06", "program": "dft", "how": "r²SCAN's value, plus the change from r²SCAN to HSE06 in self-consistent single points, in 128 sites at 520 eV with one mean-value k-point.", "known_error": "With its own structures it did about as well as r²SCAN on those.", "barrier_eV": 0.34}, {"method": "RPA+ on r²SCAN's orbitals", "program": "dft", "how": "r²SCAN's value, plus the change from r²SCAN to exact exchange with random-phase correlation and a local short-range correction, evaluated once on r²SCAN's orbitals. That is for the whole cell of 128 sites at 500 eV, without the cores' correlation, at the one k-point (½, ½, 0).", "known_error": "It wasn't checked on this sort of defect, and was no nearer than r²SCAN to other guests' measured barriers. Another k-point moved its change by up to 0.24 eV in a test with a small gap, and by 0.03 or less in four others.", "barrier_eV": 0.41, "each_run_with_its_scf": ["17.7 minutes on 32 vCPUs, with 20 GiB", "17.9 minutes on 32 vCPUs, with 20 GiB"]}, {"method": "RPA+ on HSE06's orbitals", "program": "dft", "how": "HSE06's value, plus the change from HSE06 to exact exchange with random-phase correlation and a local short-range correction, evaluated once on HSE06's orbitals. That is for the whole cell of 128 sites at 500 eV, without the cores' correlation, at the one k-point (½, ½, 0).", "known_error": "It wasn't checked on this sort of defect, and was no nearer than r²SCAN to other guests' measured barriers. Other k-points moved its change by up to 0.05 eV in five hops in Si and Ge.", "barrier_eV": 0.39, "each_run_with_its_scf": ["16.6 minutes on 32 vCPUs, with 24 GiB", "20.4 minutes on 32 vCPUs, with 24 GiB"]}, {"method": "CCSD(T) embedded in RPA+", "program": "dft", "how": "The value in RPA+ on HSE06's orbitals, plus the change when coupled cluster with singles, doubles and perturbative triples replaces it for 64 electrons on and around 1 O, 9 B and 7 N, in the same cell and at the same k-point. It keeps about 8 to 11 virtual natural orbitals for each occupied one, with an MP2 correction for more. The rest of the crystal stays in RPA+.", "known_error": "It wasn't checked on this sort of defect, and was no nearer than r²SCAN to other guests' measured barriers. A larger region or more virtual orbitals moved it by up to 0.03 eV in five simple closed-shell hops.", "barrier_eV": 0.37, "each_run_with_its_scf_and_rpa": ["53.7 minutes on 32 vCPUs, with 41 GiB", "48.0 minutes on 32 vCPUs, with 41 GiB"]}], "warnings_in_those_runs": {"correlation_precision": "With these settings, the correlated method runs partly below double precision."}, "structures": {"about": "r²SCAN's places in the smaller cell, in Å, of the atoms near the change, at the minimum and then at the saddle, where like atoms are paired by nearness. The saddle needn't lie beside the minimum, so the arrows needn't show a single hop, and an atom's periodic image may be nearer to the guest than the place that is shown. A star marks CCSD(T)'s region.", "unit_cell_ang": [[2.504, 0.0, 0.0], [-1.252, 2.169, 0.0], [0.0, 0.0, 6.661]], "supercell_ang": [[10.016, 0.0, 0.0], [-5.008, 8.674, 0.0], [0.0, 0.0, 13.322]], "atoms": ["O* 0.00 0.00 0.00 → -0.25 -0.21 0.24", "B* -0.24 0.14 -3.78 → -0.25 0.14 -4.12", "B* 0.86 0.78 -1.15 → 0.97 0.89 -1.54", "N* -0.23 -1.33 2.03 → -0.25 -1.37 2.34", "N* 0.97 2.29 -1.12 → 1.00 2.34 -1.39", "B* -1.47 -2.03 2.09 → -1.49 -2.06 2.27", "B* 1.00 -2.03 2.10 → 0.99 -2.06 2.27", "B* -0.25 3.03 -1.23 → -0.25 3.06 -1.35", "B* 2.22 3.02 -1.13 → 2.25 3.06 -1.26", "B* -0.19 0.11 1.54 → -0.25 0.02 1.67", "B* -0.24 -1.13 -1.14 → -0.25 -1.08 -0.94", "N* 2.23 0.14 -1.22 → 2.24 0.17 -1.37", "N* -0.28 0.16 -2.12 → -0.25 0.19 -1.97", "N* -0.25 -1.32 -4.24 → -0.25 -1.32 -4.37", "N* 1.02 0.88 -4.24 → 1.01 0.87 -4.41", "N* -1.52 0.88 -4.26 → -1.51 0.87 -4.41", "B* -1.52 0.88 -1.60 → -1.47 0.89 -1.54", "N 1.04 0.87 2.03 → 1.01 0.83 2.06", "N -1.49 0.86 1.87 → -1.51 0.83 2.07", "N -1.49 -3.48 2.19 → -1.51 -3.52 2.28", "N 1.02 -3.49 2.18 → 1.01 -3.52 2.28", "N -1.51 2.31 -1.37 → -1.50 2.34 -1.40", "B 2.25 -1.30 -1.22 → 2.24 -1.28 -1.24", "N 2.27 -1.31 2.10 → 2.25 -1.34 2.19", "N 3.50 2.31 -1.15 → 3.50 2.33 -1.25", "N -2.74 -1.31 2.06 → -2.75 -1.34 2.19", "N -0.26 4.48 -1.20 → -0.25 4.50 -1.25", "N 2.25 4.49 -1.14 → 2.26 4.51 -1.20", "B -1.48 -2.02 -4.38 → -1.49 -2.02 -4.44", "B 0.99 -2.02 -4.37 → 0.99 -2.02 -4.44", "B -2.74 0.15 -4.40 → -2.75 0.15 -4.47", "B 2.24 0.16 -4.37 → 2.25 0.15 -4.47", "B -1.50 2.30 -4.41 → -1.50 2.30 -4.49", "B 1.01 2.29 -4.38 → 1.00 2.30 -4.49", "B 3.47 0.86 -1.19 → 3.49 0.88 -1.28", "N 1.00 -2.00 -1.22 → 1.00 -1.98 -1.12", "N -1.50 -1.98 -1.11 → -1.50 -1.98 -1.11", "B -0.24 -4.20 2.18 → -0.25 -4.23 2.26", "B -2.72 0.15 2.00 → -2.74 0.12 2.14", "B 1.00 5.21 -1.16 → 1.00 5.23 -1.22", "B 2.26 0.15 2.10 → 2.24 0.12 2.14", "N 2.25 -1.30 -4.40 → 2.25 -1.30 -4.47", "N -2.75 -1.30 -4.41 → -2.75 -1.30 -4.47", "N -0.25 3.03 -4.42 → -0.25 3.03 -4.50", "N -2.76 0.15 -1.38 → -2.74 0.17 -1.37", "B -2.75 -1.29 -1.23 → -2.74 -1.28 -1.24", "B -0.25 -1.30 5.49 → -0.25 -1.30 5.49", "B 1.02 2.29 2.09 → 1.00 2.25 2.10"]}, "run_times": ["r²SCAN single point, in the DFT code, 2 runs (129 atoms): 7 s each on 16 vCPUs (AMD EPYC).", "HSE06 single point, in the DFT code, 2 runs (129 atoms): 32 to 38 s each on 16 vCPUs (AMD EPYC).", "RPA+ single point on r²SCAN's orbitals, in the DFT code, 2 runs (129 atoms): 1,062 to 1,074 s each on 32 vCPUs (AMD EPYC).", "RPA+ single point on HSE06's orbitals, in the DFT code, 2 runs (129 atoms): 995 to 1,225 s each on 32 vCPUs (AMD EPYC).", "CCSD(T) within RPA+ single point on HSE06's orbitals, in the DFT code, 2 runs (129 atoms): 2,880 to 3,226 s each on 32 vCPUs (AMD EPYC)."]}